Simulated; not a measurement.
{"formula": "BaGeOF4", "space_group": "Pbcm", "property": "point defect", "of": {"defect": "O vacancy"}, "method": {"name": "DD-RSH-CAM supercell at one k-point, with the atoms held where r²SCAN left them after a search in PBEsol, and corrected for its size", "program": "VASP 6.6.1, with our DFT code for the band gap and the permittivities, and pydefect 0.10.1 for the correction", "known_error": "Seven anion vacancies' levels were 0.2 eV from measured ones on average."}, "notes": ["Charges from +2 to −2 were calculated, in a supercell of 112 atoms whose images lie 10.7 Å apart. There, at one mean-value k-point, away from Γ, VASP relaxed 14 defect structures with PBEsol, and then, with r²SCAN, the best at each charge that the defect held. A relaxation stops, often at its first step in the second functional, once it is predicted to gain under 4 meV more in the first or 8 meV in the second, and that gain is counted. One that runs out of steps may have up to 50 meV left. The size correction (after Kumagai and Oba) uses a static permittivity of 8.7 to 11.4 by axis.", "Only the nearest neighbours are listed, so longer bonds may be left out.", "In our tests on nine oxides of Zn, Cd or main-group metals, DD-RSH-CAM's gap was always wider than the measured one, by 0.7 eV on average. So this gap may be too wide, and levels may lie nearer one edge or both than is given.", "The remaining notes are on the crystal's structure and ground state.", "The gap of a halide in r²SCAN is typically 25 to 35% too narrow, by our tests."], "caution": "Some of these results are doubtful; see the notes after them.", "values": {"host_band_gap_eV": 9.3, "stable_charges": [2, 0, -2], "further_charges_may_be_stable": true, "transition_levels": [{"charges": "+2/0", "above_valence_band_eV": 5.12, "below_conduction_band_eV": 4.18}, {"charges": "0/-2", "above_valence_band_eV": 6.92, "below_conduction_band_eV": 2.38}]}, "structure": {"cell": {"a": 5.304, "b": 13.34, "c": 5.34}, "sites": [["Ba", "4d", 0.2362, 0.1008, 0.25], ["Ge", "4d", 0.1994, 0.8234, 0.25], ["O", "4c", 0.941, 0.25, 0], ["F", "4d", 0.0809, 0.4093, 0.25], ["F", "4d", 0.4902, 0.2689, 0.25], ["F", "8e", 0.321, 0.5837, 0.517]], "relaxed_in": "r²SCAN", "starting_structure": "a guess, made by putting other elements into another crystal's structure, and relaxing or resizing it with learned potentials"}, "ground_state": {"method": "r²SCAN", "program": "our DFT code", "energy_above_hull_meV_per_atom": 0, "magnetic_order": "none"}, "notes_on_the_results": {"notes": ["VASP then ran DD-RSH-CAM on five of the defect's structures and on the perfect cell, with the atoms held. Those are the states that were stable in r²SCAN or might become so, and the hybrid hasn't tested any other charge. The valence-band top is the perfect cell's highest level, moved by r²SCAN's step from its k-point to the true top, and the gap of 9.3 eV is DD-RSH-CAM's by our DFT code. DD-RSH-CAM's share of exact exchange falls from 100% at short range to 39% at long range, which is the inverse of the crystal's electronic permittivity, and is half way between at 0.3 Å.", "As the Fermi level rises through the gap, the defect's charge goes from +2 to 0, then −2. (+2/0) lies 5.12 eV above the valence-band top and 4.18 eV below the conduction-band bottom. It takes more than one electron at once (negative U), and there the charge +1 lies 0.65 eV higher. (0/−2) lies 6.92 eV above the valence-band top and 2.38 eV below the conduction-band bottom. It takes more than one electron at once (negative U), and there the charge −1 lies 0.44 eV higher.", "Counting from the valence-band top, the study from r²SCAN's energies, in HSE06's gap of 6.3 eV, has (+2/0) at 2.74 eV; (0/−2) at 4.65 eV. That puts (+2/0) 3.54 eV and (0/−2) 1.63 eV below HSE06's conduction-band bottom.", "At a charge of +2, one F atom nearby moves 1.1 Å towards the site, and then has 1 Ge at 1.79 Å, while one other F atom moves 1.1 Å towards the site. At a charge of 0, its 2 nearest Ge (at first 1.81 Å away) move about 0.25 Å inwards. At a charge of −2, its 2 nearest Ge (at first 1.81 Å away) move about 0.1 Å inwards.", "At a charge of −1, DD-RSH-CAM leaves a force of 1.1 eV/Å, net of any in the perfect cell, on an atom of a localised state that misses being stable by 0.44 eV, so that state might gain up to some tenths of an eV by relaxing.", "The study in r²SCAN has these doubts, which the hybrid hasn't tested. With the Fermi level at the valence-band top, F on O's site and a distant vacancy of F together cost 1.4 eV less, so there this vacancy may turn into such a pair."]}, "run_times": {"this_property": ["Our DFT code, r²SCAN DFPT permittivity and Born charges with their ground state (28 atoms, 36 k-points, further k-points of its own for the field's response): 30 s on 16 vCPUs (AMD EPYC).", "Our DFT code, RPA@r²SCAN dielectric matrix at one q-point with its ground state (28 atoms, 2 k-points, 1,576 empty bands, 150 eV screening cutoff): 86 s on 16 vCPUs (Intel Xeon).", "Our DFT code, DD-RSH-CAM single point (28 atoms, 18 k-points): 1.8 min on 16 vCPUs (AMD EPYC).", "Our DFT code, DD-RSH-CAM's screened stand-in single point with band energies (28 atoms, 18 k-points, bands at 2 k-points): 1.9 min on 16 vCPUs (AMD EPYC).", "Our DFT code, r²SCAN single point (28 atoms, 36 k-points): 16 s on 4 vCPUs (AMD EPYC).", "Our DFT code, HSE06 single point with band energies (28 atoms, 18 k-points, bands at 2 k-points): 96 s on 16 vCPUs (Intel Xeon).", "Our DFT code, r²SCAN single point with band energies (28 atoms, 64 k-points, bands at 4 k-points): 31 s on 4 vCPUs (AMD EPYC).", "Our DFT code, r²SCAN DFPT Γ-point phonons, permittivity and Born charges with their ground state (28 atoms, 36 k-points, further k-points of its own for the field's response): 82 s on 16 vCPUs (Intel Xeon).", "pydefect, finite-size charge corrections, 18 runs: 2 to 3 s each on 4 vCPUs (AMD EPYC), summing to 43 s.", "Its runs, timed or not, include those on the perfect crystal, and the semilocal search for the defect's structures."]}}